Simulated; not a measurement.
{"formula": "Ag2Al", "space_group": "Cm", "property": "plasma frequency and Fermi velocity", "method": {"name": "r²SCAN", "program": "The DFT code and BoltzTraP2 26.3.1", "known_error": "In our tests on 28 metals, its plasma frequencies missed the measured ones by 13% in the median and were mostly too high, most of all in the magnets Fe and FeSn, at 1.7 and 2.6 times the measured."}, "notes": ["BoltzTraP2 interpolated the bands from 614 irreducible k-points. The sums over the Fermi surface are at 300 K, without spin–orbit coupling. The plasma frequency is Drude's, unscreened. All electrons are taken to have one mean free path λ, which isn't calculated. Correlations that make electrons heavier are left out."], "values": {"plasma_frequency_eV": 6.77, "rms_fermi_velocity_1e5_m_per_s": 10.8, "resistivity_times_mean_free_path_1e-16_ohm_m2": 12.1, "lowest_plasma_frequency_eV": 6.3, "highest_plasma_frequency_eV": 7.08, "resistivity_times_mean_free_path_along_best_axis_1e-16_ohm_m2": 11.2, "resistivity_times_mean_free_path_along_worst_axis_1e-16_ohm_m2": 14.5}, "structure": {"cell": {"a": 10.395, "b": 2.925, "c": 6.717, "beta": 102.99}, "sites": [["Ag", "2a", 0, 0, 0], ["Ag", "2a", 0.0577, 0, 0.5949], ["Ag", "2a", 0.3343, 0, 0.6632], ["Ag", "2a", 0.6815, 0, 0.311], ["Al", "2a", 0.3986, 0, 0.2761], ["Al", "2a", 0.7186, 0, 0.9227]], "relaxed_in": "r²SCAN", "starting_structure": "a calculated one from the Alexandria database"}, "ground_state": {"method": "r²SCAN", "program": "dft", "energy_above_hull_meV_per_atom": 13, "magnetic_order": "none"}, "notes_on_the_results": {"notes": ["The plasma frequency is 7.08 eV at 25° from [101], 6.91 along b and 6.30 along [10−1], with a root mean square of 6.77. On their own k-mesh, these sums have 0.25 states per eV and atom at the Fermi level.", "The resistivity times λ is 14.5 × 10⁻¹⁶ Ω m² at 4° from [10−1] and 11.2 across that direction, with a harmonic mean of 12.1.", "The remaining notes are on the crystal's structure and ground state.", "Another structure of this formula, one built by analogy with a form of Ag₂Ga, in space group P-62m, lies 11 meV per atom below the crystal."]}, "run_times": {"this_property": ["r²SCAN single point with band energies (6 atoms, 480 k-points, bands at 209 k-points): 28 s on 4 vCPUs (AMD EPYC).", "r²SCAN single point with band energies, 2 runs (6 atoms, 480 k-points): 12 s (bands at 320 k-points) and 13 s (bands at 614 k-points) on 16 vCPUs (AMD EPYC).", "BoltzTraP2, band interpolation and Boltzmann transport, 2 runs (6 atoms): 6 s (3 bands, 209 irreducible k-points) and 7 s (4 bands, 614 irreducible k-points) on 4 vCPUs (AMD EPYC).", "Together these used 9.4 vCPU-minutes."]}}